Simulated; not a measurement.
{"formula": "BaCaAgBi", "space_group": "F-43m", "property": "lattice thermal conductivity", "of": {"temperature_K": 300}, "method": {"name": "the phonons' Boltzmann equation with three-phonon, four-phonon and isotope scattering, and wave-like tunnelling between branches, on forces from r²SCAN+rVV10", "program": "Our DFT code, phono3py 4.13 and FourPhonon 1.3, with our own scripts for the force constants", "known_error": "In our test of r²SCAN near 300 K on 7 crystals with such strongly damped phonons, it was typically a factor of 1.4 from the measured value, and mostly too low."}, "notes": ["Ba and Ca are ordered here on sites with like surroundings, over which a real sample may mix them at random. The conductivity is the ordered model's. Scattering by disorder is left out, so the disordered alloy's may be several times lower, above all where it mixes unlike masses.", "The conductivity is a mean over directions, for the perfect lattice as it is at 0 K, whether or not that survives to this temperature.", "The force constants were fitted to the forces in 84 randomly displaced supercells, with Born charges found by perturbation theory in our DFT code with r²SCAN.", "The strongest bonds set the cubic forces' share, which says little of a loosely held atom.", "The carriers' medians are weighted by the heat that each mode carries, and that of the free path needn't be the product of the other two. These medians follow whichever modes still carry the heat, so more scattering can raise them.", "Branches are counted from the lowest at each wavevector.", "The phonons' mesh has 3,375 wavevectors, and a listed mode's share of the heat is that of all its equivalent wavevectors together. The modes nearest Γ also stand for the longer waves that the mesh misses, so their shares, and those of the lowest frequencies, depend on the mesh. The four-phonon rates are sampled at random, so the lifetime and share of a mode that is scattered mostly that way can be far off.", "Tunnelling between branches is in the conductivity, and is left out of the shares of the heat and of the medians.", "Wavevectors q are in the reciprocal axes of the conventional cell.", "The vibrations are calculated without spin–orbit coupling, which can shift them with such heavy atoms.", "The remaining notes are on the crystal's structure and ground state.", "The ground state's two gaps alone don't show whether spin–orbit coupling has inverted the bands."], "caution": "Some of these results are doubtful; see the notes after them.", "structure": {"cell": {"a": 8.002}, "sites": [["Ba", "4a", 0, 0, 0], ["Ca", "4b", 0.5, 0.5, 0.5], ["Ag", "4c", 0.25, 0.25, 0.25], ["Bi", "4d", 0.75, 0.75, 0.75]], "relaxed_in": "r²SCAN+rVV10", "starting_structure": "a calculated one from the Alexandria database"}, "values": {"conductivity_W_per_m_K": 0.68, "isotopically_pure_conductivity_W_per_m_K": 0.69, "conductivity_in_100_nm_grains_W_per_m_K": 0.56, "frequency_below_which_heat_is_carried_in_100_nm_grains_cm-1": {"50%": 33, "90%": 103}, "percent_of_heat_by_the_lowest_three_branches_in_100_nm_grains": 63, "lattice_thermal_diffusivity_mm2_per_s": 0.54, "isochoric_heat_capacity_MJ_per_m3_K": 1.27, "heat_carriers": {"median_free_path_nm": 9.0, "median_speed_km_per_s": 1.4, "median_lifetime_ps": 6.3, "percent_of_heat_capacity_that_carries_half_the_heat": 1.3}, "frequency_below_which_heat_is_carried_cm-1": {"50%": 27, "90%": 99}, "percent_of_heat_by_frequency_cm-1": {"0 to 20": 30, "20 to 40": 37, "40 to 60": 5, "60 to 80": 9, "80 to 100": 11, "100 to 120": 1, "120 to 140": 5, "over 140": 2}, "percent_of_heat_by_branch": {"1": 17, "2": 27, "3": 26, "4": 1, "5": 0, "6": 7, "7 to 12": 22}, "modes_that_carry_the_most_heat": [{"branch": 3, "at": "q = (2/15, 0, 0)", "equivalent_wavevectors": 6, "frequency_cm-1": 18, "speed_km_per_s": 3.0, "lifetime_ps": 43, "percent_of_heat": 6.4}, {"branch": 3, "at": "q = (1/5, 1/15, 1/15)", "equivalent_wavevectors": 24, "frequency_cm-1": 27, "speed_km_per_s": 2.6, "lifetime_ps": 16, "percent_of_heat": 5.3}, {"branch": 2, "at": "q = (1/15, 1/15, 1/15)", "equivalent_wavevectors": 8, "frequency_cm-1": 8, "speed_km_per_s": 1.7, "lifetime_ps": 69, "percent_of_heat": 4.7}, {"branch": 1, "at": "q = (1/15, 1/15, 1/15)", "equivalent_wavevectors": 8, "frequency_cm-1": 8, "speed_km_per_s": 1.7, "lifetime_ps": 69, "percent_of_heat": 4.7}, {"branch": 2, "at": "q = (2/15, 2/15, 0)", "equivalent_wavevectors": 12, "frequency_cm-1": 14, "speed_km_per_s": 1.6, "lifetime_ps": 58, "percent_of_heat": 4.2}, {"branch": 3, "at": "q = (2/15, 2/15, 0)", "equivalent_wavevectors": 12, "frequency_cm-1": 23, "speed_km_per_s": 2.7, "lifetime_ps": 14, "percent_of_heat": 2.8}, {"branch": 3, "at": "q = (1/15, 1/15, 1/15)", "equivalent_wavevectors": 8, "frequency_cm-1": 14, "speed_km_per_s": 2.8, "lifetime_ps": 14, "percent_of_heat": 2.7}, {"branch": 2, "at": "q = (1/5, 1/5, 1/15)", "equivalent_wavevectors": 24, "frequency_cm-1": 21, "speed_km_per_s": 1.4, "lifetime_ps": 28, "percent_of_heat": 2.3}], "heat_capacity_weighted_anharmonic_linewidth_percent_of_frequency": 4.9, "cubic_forces_at_classical_thermal_displacements_percent_of_harmonic": 24, "four_phonon_percent_of_heat_carrying_phonons_scattering": 20, "tunnelling_percent_of_conductivity": 12}, "ground_state": {"method": "r²SCAN+rVV10", "program": "our DFT code", "energy_above_hull_meV_per_atom": 130, "magnetic_order": "none"}, "repeats": [{"of": "the phonons' Boltzmann equation", "report": ["Lattice thermal conductivity at 300 K: 0.68 W/(m K), as a mean over directions. phono3py solved the phonons' Boltzmann equation with three-phonon and isotope scattering, and FourPhonon's rates of four-phonon scattering. The force constants were fitted to the forces of VASP's r²SCAN+rVV10 in 84 randomly displaced supercells, with Born charges found by perturbation theory in our DFT code with r²SCAN. VASP repeated the displaced supercells, on our DFT code's structure, and its restoring forces differ by 0.5%. The whole fit was made again, to its forces alone.", "The heat capacity is 1.27 MJ/(m³ K). In displacements as large as classical thermal motion's, the cubic forces are 24% of the harmonic ones. The strongest bonds set that figure, which says little of a loosely held atom. Over all the modes, most of which carry little heat, the phonons' widths are on average 4.9% of their frequencies. Four-phonon collisions make 21% of the scattering of those that carry the heat.", "Half of the heat is carried by phonons below 27 cm⁻¹, and nine tenths below 99, in a spectrum that reaches 156 and whose widest gap runs from 110 to 121. Half is carried by free paths of over 9.0 nm, in modes that hold 1.3% of the heat capacity. Half is carried by phonons that are faster than 1.3 km/s, and half by those that live longer than 6.4 ps. These medians follow whichever modes still carry the heat, so more scattering can raise them.", "It would be 26% higher without four-phonon scattering, the same with one isotope of each element, and 1% lower by relaxation times, which treat every collision as resisting the flow. Tunnelling between modes gives 12% of it, or 0.09 W/(m K), which is left out of the shares of the heat above. Our own correction for the longest sound waves, which phono3py's mesh samples poorly, gives 9% of it. In grains of 100 nm, whose walls scatter every phonon, it is 0.56 W/(m K), or 82% as much. That includes 0.08 W/(m K) of tunnelling, which was calculated again with the walls' scattering added to the modes' widths. Tunnelling isn't calculated again for the mean values without four-phonon scattering and with one isotope of each element, but is held at 0.09 W/(m K).", "At 300 K its phonons are strongly damped. Heat then also shifts their frequencies, which is left out, and can change the value by a third or more.", "Any Born charges are our DFT code's, and the same programs solved the Boltzmann equation for both."], "run_times": {"this_calculation": ["phono3py and FourPhonon, phonon Boltzmann transport with three-phonon scattering and randomly sampled four-phonon processes, after a fit of force constants to given forces (4 atoms, 3,375 three-phonon q-points): 90 s on 16 vCPUs (AMD EPYC)."]}}], "notes_on_the_results": {"notes": ["The conductivity would be 25% higher without four-phonon scattering, and 1% lower in the relaxation-time approximation.", "Our own correction for the longest sound waves, which phono3py's mesh samples poorly, gives 9% of the conductivity.", "The grains' walls are taken to scatter every phonon. The conductivity in grains includes 0.08 W/(m K) of tunnelling, which was calculated again with the walls' scattering added to the modes' widths.", "Tunnelling isn't calculated again for the mean values without four-phonon scattering and with one isotope of each element, but is held at 0.08 W/(m K).", "By the fitted force constants, the lowest optical mode at Γ is 55 cm⁻¹, with 75% of its kinetic energy on Ag and 23% on Bi; and the lowest mode of the waves that double the cell, at X, is 34 cm⁻¹, moving the atoms mostly across the wavevector, with 38% of its kinetic energy on Bi, 34% on Ag and 28% on Ba. Under 40 cm⁻¹ the fit can be off by tens of cm⁻¹, and can hide a weak instability. A mode can be low because its atoms are heavy, so these shares needn't show which atom is held most loosely.", "At 300 K its phonons are strongly damped. Heat then also shifts their frequencies, which is left out, and can change the value by a third or more.", "A separate calculation of its harmonic spectrum, by frozen waves, found no imaginary mode at its own wavevectors.", "The remaining notes are on the crystal's structure and ground state.", "In r²SCAN+rVV10, a gap as narrow as this crystal's is often half the real one, or less."]}, "run_times": {"this_property": ["Our DFT code, r²SCAN+rVV10 single point, 88 runs: from 8 s (20 atoms, 25 k-points) to 89 s (32 atoms, 48 k-points) on 16 vCPUs, summing to 43 min.", "Our DFT code, r²SCAN DFPT permittivity and Born charges with their ground state (4 atoms, 7×7×7 k-mesh, 14×14×14 k-mesh for the density and further k-points of its own for the field's response): 2.3 min on 4 vCPUs (Intel Xeon).", "phono3py and FourPhonon, phonon Boltzmann transport with three-phonon scattering and randomly sampled four-phonon processes, after a fit of force constants to given forces (4 atoms, 3,375 three-phonon q-points): 94 s on 16 vCPUs (AMD EPYC)."]}}